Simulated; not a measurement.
{"formula": "La2CuO4", "space_group": "Cmce", "property": "pair of antisites", "of": {"defect": "Cu and La on each other's sites", "charge": 0}, "method": {"name": "r²SCAN supercell, relaxed in a fixed cell", "program": "dft", "known_error": "It wasn't checked against measurement; in seven tests a larger cell changed it by up to 0.34 eV, and may change it by more where the two atoms aren't neighbours or leave their sites."}, "notes": ["Two nearby atoms of unlike elements, from among Cu and La, were exchanged in an antiferromagnetic supercell of 84 atoms that repeats every 10.9 Å, and all atoms were relaxed in the fixed cell.", "Only the neutral defect was calculated, though in a crystal with a gap a charged one may cost less.", "The remaining notes are on the crystal's structure and ground state.", "A real form can lie above another if it is made at high pressure or temperature. DFT can also misrank two forms, as r²SCAN puts rutile above anatase, and hcp Co above bcc.", "r²SCAN can choose the wrong magnetic order, or give one to a crystal that really has none."], "caution": "The crystal's structure or ground state is in some doubt; see the notes after the results.", "structure": {"cell": {"a": 5.324, "b": 13.143, "c": 5.454}, "sites": [["La", "8f", 0, 0.1389, 0.4888], ["Cu", "4a", 0, 0, 0], ["O", "8e", 0.25, 0.4901, 0.25], ["O", "8f", 0, 0.1856, 0.0517]], "relaxed_in": "r²SCAN", "starting_structure": "a measured one from the Crystallography Open Database"}, "values": {"energy_to_exchange_two_nearby_atoms_eV": 3.7}, "ground_state": {"method": "r²SCAN", "program": "dft", "energy_above_hull_meV_per_atom": 25, "magnetic_order": "antiferromagnetic"}, "notes_on_the_results": {"notes": ["The cheapest pair that stays exchanged is Cu–La (3.23 Å), whose exchange takes 3.70 eV.", "The mean distance to the atoms that were nearest to each site goes from 1.91 to 2.28 Å with La on Cu's site (4 O) and from 2.49 to 2.70 Å with Cu on La's site (4 O, which end at 1.84 to 3.59 Å). The distances that shorten by 0.4 Å or more, to under 3.6 Å, are 2 La–O from 3.13 to 2.50 Å, 1 Cu–O from 2.33 to 1.84 Å, 1 Cu–O from 2.58 to 1.87 Å, 3 Cu–La from 3.95 to 3.26 Å, 2 La–O from 3.13 to 2.69 Å, 1 La–O from 4.22 to 3.50 Å and 5 more, which may include new bonds. Besides, 1 Cu, 1 La and 3 O move by 0.6 to 0.9 Å.", "The exchanged atoms' moments: Cu +0.0 μB, against +0.5 on its own site. Each is counted in a sphere whose size follows the atom's shortest bond, so part of a change can come from that. The crystal's gap in r²SCAN is 0.88 eV, and the swap leaves 1.0 empty states in it, about 0.4 eV above the valence band. Further empty levels lie down to about 0.2 eV under the conduction band.", "A learned potential (PET-OMat) gave DFT its first guess. It also pushed the atoms around this pair to look for other minima, and the lowest that it reached in that way led DFT to the form that counts. Also relaxed: Cu–La (3.23 Å) from its first guess, 0.14 eV higher. Cu–La (3.33 Å) doesn't count, since on relaxing one of the two atoms goes back to its own site.", "The remaining notes are on the crystal's structure and ground state.", "The crystal lies 25 meV per atom above another structure of this formula, one from the Materials Project in space group I4/mmm.", "Without a U, the gap in r²SCAN of a compound with moments on an open d shell can be several times too narrow."]}, "run_times": {"this_property": ["The learned potential PET-OMat, relaxations of a supercell with an antisite pair (84 atoms, 2 defect positions): 56 s on 16 vCPUs (Intel Xeon).", "r²SCAN relaxation in a fixed cell, 4 runs (84 atoms, 16 k-points, spin-polarised): from 4.1 min (6 steps) to 6.0 min (15 steps) on 16 vCPUs (AMD EPYC), summing to 21 min.", "r²SCAN single point, 13 runs (spin-polarised): from 17 s (14 atoms, 270 k-points) to 7.2 min (84 atoms, 45 k-points) on 16 vCPUs (AMD EPYC), summing to 39 min.", "r²SCAN single point (14 atoms, 96 k-points, spin-polarised): 25 s on 4 vCPUs (AMD EPYC).", "Together these used 16 vCPU-hours.", "Its runs, timed or not, include those on the perfect crystal."]}}